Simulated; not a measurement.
{"formula": "Ni3Mn2V(PO4)6", "space_group": "P1", "property": "Bader charges", "method": {"name": "r²SCAN+U (U = 2.4 eV on Ni, 1.7 eV on Mn and 1 eV on V), with Bader's analysis of the density", "program": "our DFT code", "known_error": "In our tests on over 100 crystals, our DFT code's and VASP's mean charges of an element differed by 0.01 e in the median, and by about 0.3 e at most, in perchlorates, where our DFT code's match a calculation with all the electrons."}, "notes": ["Sites are numbered by element in the order of the structure's list, and are given only where an element's atoms differ by 0.05 e or more.", "A Bader charge is not an oxidation state: in a salt it's usually smaller, and in an alloy it also counts how the atoms share the space.", "Our own script averages the atoms' charges, and gives any maximum of the density on a bond between two like atoms of a non-metal or metalloid to those atoms.", "The remaining notes are on the crystal's structure and ground state.", "In our tests on oxides, the gap in r²SCAN with a U missed measured ones by 0.5 eV on average, and was about as often too wide as too narrow.", "r²SCAN+U can choose the wrong magnetic order, or give one to a crystal that really has none.", "With a U, an order of the d orbitals can distort a crystal far more than it really does."], "values": {"mean_charges_e": {"Ni": 1.51, "Mn": 1.92, "V": 2.43, "P": 3.88, "O": -1.42}, "charges_of_unlike_sites_e": {"Ni1": 1.47, "Ni2": 1.5, "Ni3": 1.56, "O1": -1.49, "O2": -1.46, "O3": -1.45, "O4": -1.4, "O5": -1.49, "O6": -1.39, "O7": -1.49, "O8": -1.26, "O9": -1.47, "O10": -1.38, "O11": -1.43, "O12": -1.45, "O13": -1.28, "O14": -1.4, "O15": -1.39, "O16": -1.47, "O17": -1.28, "O18": -1.49, "O19": -1.4, "O20": -1.49, "O21": -1.47, "O22": -1.46, "O23": -1.35, "O24": -1.48}, "mean_basin_volumes_Å3": {"Ni": 8.4, "Mn": 9.2, "V": 6.4, "P": 2.9, "O": 14.7}}, "structure": {"cell": {"a": 8.204, "b": 8.206, "c": 8.529, "alpha": 118.18, "beta": 92.62, "gamma": 117.43}, "sites": [["Ni", "1a", 0, 0, 0], ["Ni", "1a", 0.2225, 0.5784, 0.7977], ["Ni", "1a", 0.7249, 0.579, 0.3001], ["Mn", "1a", 0.3634, 0.2896, 0.6538], ["Mn", "1a", 0.8544, 0.2849, 0.1429], ["V", "1a", 0.5059, 0.9874, 0.4902], ["P", "1a", 0.1157, 0.8089, 0.6123], ["P", "1a", 0.3126, 0.4932, 0.1102], ["P", "1a", 0.415, 0.0761, 0.1837], ["P", "1a", 0.6139, 0.7717, 0.6882], ["P", "1a", 0.816, 0.4903, 0.8946], ["P", "1a", 0.9115, 0.0789, 0.3962], ["O", "1a", 0.066, 0.9457, 0.7652], ["O", "1a", 0.1094, 0.3428, 0.1071], ["O", "1a", 0.1111, 0.2518, 0.5564], ["O", "1a", 0.189, 0.6885, 0.6493], ["O", "1a", 0.2515, 0.1042, 0.1556], ["O", "1a", 0.2751, 0.9796, 0.5727], ["O", "1a", 0.305, 0.456, 0.9173], ["O", "1a", 0.3687, 0.7359, 0.2673], ["O", "1a", 0.3902, 0.8638, 0.0373], ["O", "1a", 0.4477, 0.12, 0.3886], ["O", "1a", 0.4552, 0.591, 0.7084], ["O", "1a", 0.4664, 0.4695, 0.1769], ["O", "1a", 0.5265, 0.8694, 0.6137], ["O", "1a", 0.6065, 0.3013, 0.732], ["O", "1a", 0.6207, 0.2605, 0.2102], ["O", "1a", 0.6903, 0.6647, 0.5456], ["O", "1a", 0.7436, 0.0898, 0.4767], ["O", "1a", 0.7591, 0.9738, 0.8827], ["O", "1a", 0.8026, 0.4468, 0.0565], ["O", "1a", 0.8372, 0.7033, 0.9533], ["O", "1a", 0.8687, 0.8535, 0.3179], ["O", "1a", 0.9043, 0.1333, 0.2474], ["O", "1a", 0.9582, 0.62, 0.4132], ["O", "1a", 0.9654, 0.4524, 0.821]], "relaxed_in": "r²SCAN+U (U = 2.4 eV on Ni, 1.7 eV on Mn and 1 eV on V)", "starting_structure": "a calculated one from the Materials Project"}, "ground_state": {"method": "r²SCAN+U", "program": "our DFT code", "energy_above_hull_meV_per_atom": 118, "magnetic_order": "ferromagnetic", "kind_of_order_is_decided_in_this_method": false}, "notes_on_the_results": {"notes": ["The remaining notes are on the crystal's structure and ground state.", "Another order lies too close to the ground state for the kind of order to be decided.", "r²SCAN+U can leave a compound of trivalent Mn without a gap, and in another magnetic order, where the real one is an insulating antiferromagnet.", "The search for its ground state included starts in which octahedra of Mn had been given a Jahn–Teller distortion, and the lowest state came from those. Other distortions weren't searched for, so the crystal may be unstable against one.", "Its competing phases had fewer starts in their searches, so one with Mn may have a lower state too, which would raise the energy above the hull."]}, "run_times": {"this_property": ["Our DFT code, r²SCAN+U single point with Bader charges (36 atoms, 120 k-points, spin-polarised): 5.1 min on 16 vCPUs (Intel Xeon)."]}}